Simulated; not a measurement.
{"formula": "Ca2YPt3", "space_group": "Cmmm", "property": "orbital make-up of the electronic states", "method": {"name": "r²SCAN, with Löwdin's projections of the states", "program": "our DFT code", "known_error": "In our tests on 61 crystals, our DFT code and VASP agreed within 0.05 eV on a centre and 1 point on a share nine times in ten, but another choice of orbitals often changes a share by 10 to 60% of itself, and typically moves a centre by 0.1 eV, or by 0.3 for an early metal's d and 0.7 for a metal's p."}, "notes": ["Our DFT code projects the states on free atoms' orbitals, made orthogonal by Löwdin's method, and our own script averages over energy, so counts and shares are approximate.", "A shell's centre is the mean energy of the middle 80% of its filled states, over all its element's atoms, and its marks are the means around their 10% and 90% points. Its count includes its share of the bonds, so a formally empty shell has one too.", "Energies are from the Fermi level, and states are counted down to −12 eV, or −17 for Y 4d. A shell may have gaps between its marks, so its centre is a mean and needn't be a level. Weight in a distant band can pull a mark far out, and the centre too.", "Densities of states are of both spins, and are converged to about 5%, except beside narrow peaks and in dips. Those at the Fermi level are averaged over about 0.1 eV, so beside a steep edge they take in its tail.", "The rest of the states lies in shells that aren't named, such as most elements' outer s, or in no orbital, as between the atoms. Most metals' empty p shells aren't projected on, so their neighbours' counts and shares take in part of that weight.", "The empty d shell of Ca is projected on for the shares, and not for the counts.", "The d shells of Ca and Y are wide enough to take in part of the neighbours' states, so their weight in the filled states and at the Fermi level can be too high.", "These states are calculated without spin–orbit coupling, which would split Pt 5d."], "values": {"filled_shells": {"Y 4d": {"electrons_per_atom": 2.1, "centre_eV": -3.19, "lower_mark_eV": -4.7, "upper_mark_eV": -0.7}, "Pt 5d": {"electrons_per_atom": 9.3, "centre_eV": -3.04, "lower_mark_eV": -4.0, "upper_mark_eV": -2.0}}, "states_at_the_fermi_level_per_eV_per_atom": 0.38, "mean_states_per_eV_per_atom_in_ranges_from_the_fermi_level": {"−1.5 to 0 eV": 0.33, "−0.3 to 0 eV": 0.3, "0 to 0.3 eV": 0.41, "0 to 1.5 eV": 0.49}, "shares_at_the_fermi_level_percent": {"Y 4d": 27, "Ca 3d": 25, "Pt 5d": 16, "the rest": 32}, "states_at_the_fermi_level_per_eV_per_atom_of_its_element": {"Ca 3d": 0.29, "Y 4d": 0.6, "Pt 5d": 0.12}}, "structure": {"cell": {"a": 4.905, "b": 14.732, "c": 6.969}, "sites": [["Ca", "2a", 0, 0, 0], ["Ca", "2d", 0, 0, 0.5], ["Ca", "4i", 0, 0.3334, 0], ["Y", "4j", 0, 0.337, 0.5], ["Pt", "4l", 0, 0.5, 0.2547], ["Pt", "8n", 0, 0.1724, 0.2656]], "relaxed_in": "r²SCAN", "starting_structure": "a calculated one from the Alexandria database"}, "ground_state": {"method": "r²SCAN", "program": "our DFT code", "energy_above_hull_meV_per_atom": 24, "magnetic_order": "none"}, "notes_on_the_results": {"notes": ["Within 1.5 eV of the Fermi level the density of states, per eV and atom and averaged over about 0.1 eV, is highest (0.59) at −1.05 eV. Within 1.5 eV of the Fermi level it is lowest (0.16) at −0.55 eV."]}, "run_times": {"this_property": ["Our DFT code, r²SCAN single point with density of states, 2 runs (12 atoms, 320 k-points, 1,960-point k-mesh for the density of states): 46 to 56 s each on 16 vCPUs (AMD EPYC).", "Of these, the runs added for the analysis of the shells (methods run: r²SCAN) used 15 vCPU-minutes.", "Of these, the runs added for the analysis of the Fermi level (methods run: r²SCAN) used 12 vCPU-minutes.", "A calculation may also rest on runs that weren't added for it."]}}